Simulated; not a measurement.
{"formula": "Pd8Bi2Sb", "space_group": "Immm", "property": "plasma frequency and Fermi velocity", "method": {"name": "r²SCAN", "program": "The DFT code and BoltzTraP2 26.3.1", "known_error": "In our tests on 28 metals, its plasma frequencies missed the measured ones by 13% in the median and were mostly too high, most of all in the magnets Fe and FeSn, at 1.7 and 2.6 times the measured."}, "notes": ["BoltzTraP2 interpolated the bands from 3449 irreducible k-points. The sums over the Fermi surface are at 300 K, without spin–orbit coupling. The plasma frequency is Drude's, unscreened. All electrons are taken to have one mean free path λ, which isn't calculated. Correlations that make electrons heavier are left out."], "values": {"plasma_frequency_eV": 4.44, "rms_fermi_velocity_1e5_m_per_s": 5.65, "resistivity_times_mean_free_path_1e-16_ohm_m2": 15.5, "lowest_plasma_frequency_eV": 3.68, "highest_plasma_frequency_eV": 5.45, "resistivity_times_mean_free_path_along_best_axis_1e-16_ohm_m2": 11.2, "resistivity_times_mean_free_path_along_worst_axis_1e-16_ohm_m2": 21.2}, "structure": {"cell": {"a": 4.031, "b": 8.109, "c": 12.008}, "sites": [["Pd", "4g", 0, 0.2388, 0], ["Pd", "4i", 0, 0, 0.1723], ["Pd", "8l", 0, 0.2527, 0.3368], ["Bi", "4j", 0.5, 0, 0.3454], ["Sb", "2b", 0, 0.5, 0.5]], "relaxed_in": "r²SCAN", "starting_structure": "a calculated one from the Alexandria database"}, "ground_state": {"method": "r²SCAN", "program": "dft", "energy_above_hull_meV_per_atom": 37, "magnetic_order": "none"}, "notes_on_the_results": {"notes": ["The plasma frequency is 5.45 eV along b, 3.97 along a and 3.68 along c, with a root mean square of 4.44. On their own k-mesh, these sums have 0.42 states per eV and atom at the Fermi level.", "The resistivity times λ is 11.2 × 10⁻¹⁶ Ω m² along b, 17.6 along a and 21.2 along c, with a harmonic mean of 15.5.", "The remaining notes are on the crystal's structure and ground state.", "Another structure of this formula, one from Alexandria in space group C2/m, lies 9 meV per atom below the crystal."]}, "run_times": {"this_property": ["r²SCAN single point with band energies, 13 runs (11 atoms, 288 k-points): from 18 s (bands at 636 k-points) to 1.7 min (bands at 862 k-points) on 16 vCPUs, summing to 9.3 min.", "BoltzTraP2, band interpolation and Boltzmann transport, 4 runs (11 atoms, 7 bands): from 6 s (76 irreducible k-points) to 13 s (1,272 irreducible k-points) on 4 vCPUs (AMD EPYC), summing to 34 s.", "BoltzTraP2, band interpolation and Boltzmann transport (11 atoms, 7 bands, 3,449 irreducible k-points): 36 s on 32 vCPUs (AMD EPYC).", "Together these used 2.8 vCPU-hours."]}}